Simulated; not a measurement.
{"material": "Fm-3m ScSe(100) on Im-3m Fe(100)", "family": "joints between two conductors", "design": {"substrate": "Fe", "film": "ScSe", "fit": 1}, "method": "One abrupt interface between two stoichiometric slabs in vacuum, at 0 K, with the film strained to the substrate. Indices are on the axes of each space group's standard setting. Each crystal was relaxed beforehand in r²SCAN+rVV10 in VASP. The learned potential PET-MAD ranked its faces and endings, and with D3 chose the arrangement, and but for magnetic metals and some other magnets set the film's thinning and inner displacements and each slab's far face, which DFT holds as they are. r²SCAN+rVV10 in our DFT code (PAW, 480 eV, dipole correction) relaxed up to 6 Å on each side of the interface, and the same atoms of each slab alone, for up to three pairs of endings. The values are those of the pair with the highest work of separation less the cost of its two cuts, which is the potential's less what the bare slabs gain in DFT.", "check_against_measurements": {"summary": "The works were compared with published values for 30 pairs. The 6 pairs of solid elements, whose values rest on estimated surface energies, were 0.27 J/m² off (root mean square), but the 24 of a metal on a carbide, nitride or boride, mostly measured as liquid drops and then raised by 28% (the median by which the solid metals' calculated surface energies exceed their liquids' measured surface tensions), were 1.3 J/m² too high on average, and their differences hardly beat predicting none (1.15 against 1.26 J/m²). The work functions of 41 faces, nearly all of elements, were 0.31 eV off, and 0.11 eV too low on average. Works between other compounds, and the distance, are unchecked. About a fifth of the library was added after this comparison: most of its magnets, ordered alloys and semimetals, every crystal of over 24 atoms, and those with Pr, Nd or a noble gas.", "properties": {"work of separation": {"bar": "missed, with an error in a change of 1.18 J/m², against a bar of 0.45 and 1.44 for predicting no change", "least_change_taken_as_resolved": "1.45 J/m²"}, "contact potential": {"bar": "missed, with an error in a change of 0.41 eV, against a bar of 0.30 and 0.82 for predicting no change", "least_change_taken_as_resolved": "0.45 eV"}}}, "warnings": ["Nothing tests how far the two crystals would react in time, or whether this interface could be grown. Other faces, endings or oxygen contents can give very different values."], "substrate": {"formula": "Fe", "space_group": "Im-3m", "lattice_lengths_A": [2.855, 2.855, 2.855], "face": "(100)", "cells_in_the_ending": 1, "outer_planes_before_relaxing": "Fe, Fe at 1.4 Å, Fe at 2.9 Å", "bare_work_function_eV": 3.81}, "film": {"formula": "ScSe", "space_group": "Fm-3m", "lattice_lengths_A": [5.454, 5.454, 5.454], "face": "(100)", "cells_in_the_ending": 1, "outer_planes_before_relaxing": "ScSe, ScSe at 2.7 Å", "on_the_relaxed_bare_face": "each element's outermost atom lies at a depth of 0.0 Å for Se and 0.3 Å for Sc", "note": "The lattice lengths are the unstrained crystal's, and the bare levels the strained film's.", "bare_work_function_eV": 2.88}, "fit": "1 cell of ScSe(100) on 2 of Fe(100), with [01-1] along [01-1], in 16.3 Å² and 28 atoms; the film is strained by +4.7% and +4.7% in the plane and −1.3% along its normal", "values": {"work_of_separation_J_per_m2": 1.98, "shortest_distance_across_A": 2.64, "contact_potential_eV": -0.93}, "standard_errors": {}, "definitions": {"work_of_separation_J_per_m2": "The energy to part the interface into two relaxed slabs, with the film still strained.", "shortest_distance_across_A": "The shortest distance between an atom of the substrate and one of the film.", "contact_potential_eV": "The film's work function less the substrate's, on the bare faces that join."}, "search": ["the learned potential PET-MAD, with D3's dispersion, relaxed 32 placings, and has a work of separation of 3.50 J/m² for this one", "ScSe ends, before relaxing and in one cell of its face, in ScSe, ScSe at 2.7 Å", "the potential has no spin, and was given Cr in place of Fe", "in the search, ferromagnetic Fe kept its bulk's structure throughout"], "other_endings": [], "bonding": "shortest distance across 2.64 Å (Se–Fe, the film's atom first); contacts within 1.17 times their covalent radii and 0.7 Å of both atoms' shortest: Se–Fe 24.5 per nm² at 2.64 Å, Sc–Fe 30.7 per nm² at 2.75–3.25 Å", "structure": {"cell_A": [[2.855, 2.855, 0.0], [-2.855, 2.855, 0.0], [0.0, 0.0, 38.4]], "symbols": "Fe Fe Fe Fe Fe Fe Fe Fe Fe Fe Fe Fe Fe Fe Fe Fe Fe Fe Sc Se Sc Se Sc Se Sc Se Sc Se", "substrate_atoms": 18, "positions_from_the_learned_potential_A": [[0.0, 0.0, 7.18], [1.43, 1.43, 8.61], [0.0, 0.0, 10.04], [1.43, 1.43, 11.46], [0.0, 0.0, 12.89], [1.43, 1.43, 14.32], [0.0, 0.0, 15.75], [1.43, 1.43, 17.17], [0.0, 0.0, 18.6], [0.0, 2.86, 7.18], [-1.43, 1.43, 8.61], [0.0, 2.86, 10.04], [-1.43, 1.43, 11.46], [0.0, 2.86, 12.89], [-1.43, 1.43, 14.32], [0.0, 2.86, 15.75], [-1.43, 1.43, 17.17], [0.0, 2.86, 18.6], [1.45, 1.45, 30.92], [-1.41, 1.45, 31.22], [-1.4, 1.45, 28.47], [-1.4, 4.3, 28.37], [1.45, 1.45, 25.74], [-1.4, 1.45, 25.74], [-1.41, 1.43, 23.03], [-1.42, 4.29, 23.09], [1.43, 1.43, 20.44], [-1.43, 1.43, 20.2]], "relaxed_positions_A": [[0.0, 0.0, 7.18], [1.43, 1.43, 8.61], [0.0, 0.0, 10.04], [1.43, 1.43, 11.46], [0.0, 0.0, 12.89], [1.43, 1.43, 14.3], [0.0, 0.0, 15.74], [1.43, 1.43, 17.19], [0.0, 0.0, 18.57], [0.0, 2.86, 7.18], [-1.43, 1.43, 8.61], [0.0, 2.86, 10.04], [-1.43, 1.43, 11.46], [0.0, 2.86, 12.89], [-1.43, 1.43, 14.3], [0.0, 2.86, 15.74], [-1.43, 1.43, 17.12], [0.0, 2.86, 18.57], [1.44, 1.44, 30.94], [-1.42, 1.44, 31.25], [-1.41, 1.44, 28.5], [-1.42, 4.29, 28.4], [1.44, 1.44, 25.77], [-1.42, 1.44, 25.77], [-1.42, 1.44, 23.05], [-1.42, 4.29, 23.1], [1.43, 1.43, 20.44], [-1.42, 1.43, 20.27]], "largest_force_eV_per_A": 0.058}, "run_times": ["structure search with the learned potential PET-MAD and D3 (28 atoms): 51 s on 16 vCPUs (AMD EPYC).", "r²SCAN+rVV10 relaxation of a slab in our DFT code, 3 runs (10 to 28 atoms): 21 to 262 s each on 16 vCPUs (Intel Xeon).", "r²SCAN+rVV10 single point of a slab in our DFT code, 3 runs (10 to 28 atoms): 18 to 198 s each on 16 vCPUs (Intel Xeon)."]}